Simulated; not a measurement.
{"material": "amorphous Nb₂O₅", "defect": "F in place of O", "method": "These results are calculated by density functional theory, in the hybrid HSE06 unless a key names another functional. The film is modelled by 6 periodic cells, with no surface, which were chosen from 8 for a low energy and a wide gap. First the learned potential PET-MAD-S 1.6 quenched them from the melt at about 60 K/ps, with springs to keep hot anions from pairing. r²SCAN then aged each by keeping whichever of over 100 local disturbances lowered it, and r²SCAN+rVV10 relaxed it to zero stress. Plain r²SCAN then relaxed its atoms once more. Each site is a random O atom of a cell. The film only relaxes about the defect, and isn't melted or annealed with it, so an impurity that was there during growth may be bonded otherwise. Our plane-wave PAW DFT code relaxed each charge at fixed volume and spin, first in r²SCAN (500 eV) from distorted starts and from the neighbouring charges' structures, and then in HSE06 (450 eV) from the best of those, at Γ. Spin–orbit coupling and zero-point motion are left out. Charged cells have Kumagai and Oba's correction, and vertical levels that of Gake et al., both in our own code, with the film's dielectric constants from perturbation theory in r²SCAN, at Γ in one to three of its cells.", "known_error": "In our tests, mostly on vacancies, H and main-group guests in oxides and nitrides, a site's thermodynamic level in HSE06 moved by 0.05 eV in VASP at the same structures (root mean square), by 0.2 in a cell four times as large, and by 0.2 with 60% more starts, which moved a mean of six sites by 0.1. Most hardly moved, and a few by 1 eV or more. Those starts moved HSE06's vertical levels by 0.4 eV, and formation energies in both HSE06 and r²SCAN by 0.2, apart from two sites in Si₃N₄. Where we compared them, HSE06's gaps of such cells lay from about 1.5 eV under measured ones (SiO₂ and AlN) to about 1 over (Nb₂O₅), so whether a level near an edge is in a real film's gap isn't settled.", "check_against_measurements": "In HSE06, eleven vertical levels in amorphous oxides were 0.9 eV from measured absorption, photoemission and detrapping energies (root mean square), which misses our bar of 0.6, though an absorption also has the attraction that these leave out. The error in a change was 1.2 eV, against 2.1 for predicting none. HSE06's thermodynamic levels in two silicate glasses failed against redox potentials in melts: under 80% of pairs were in order, and changes were worse than predicting none. A melt compensates each charge and these cells don't, and the errors follow the defect's charge, by about 1 eV for each unit.", "warnings": ["Some of these results are doubtful; see the notes after them."], "definitions": "A level is the Fermi level at which two relaxed charges are equal in energy, whatever barrier lies between them. A vertical level keeps the atoms of its first charge, and has no attraction between electron and hole. Each method's edges are its own highest filled and lowest empty levels of the same cell with nothing added. They can be tail states, and they and the film's own traps can lie on the miscoordinated atoms that a fast quench leaves. U is the level at which a charge gains an electron less that at which it loses one. It is given only at sites where every carrier is on or beside the defect, so its mean needn't be the difference of the mean levels. A carrier counts as spread if under about half of it lies in a sphere of 15 atoms' volume. So small a cell can't hold a shallow, hydrogen-like state. A state with no unpaired electron is spin-restricted. Each method has its own state of each charge, which is the lowest that it found, except that one with a spread carrier has to be 0.7 eV lower to count, and one with a carrier trapped elsewhere 0.5 eV. Charges that weren't tried can be lower, as the film itself can trap further carriers. A bond is any contact within 0.45 Å of the covalent radii's sum that no third atom bridges at over 80°. Formation energies have the Fermi level at the method's own valence edge, and exchange atoms with F₂ molecules and O₂ molecules. They leave out what the glass itself gained, where undoing the defect shows a gain. An atom's spin or share is that in its Voronoi cell.", "charges_tried": ["+1", "0", "−1"], "site": "2 of 6", "place_angstrom": [2.77, 6.39, 3.11], "bonds_of_the_O_that_was_there_in_r2scan": "Nb at 1.83, Nb at 1.96 Å", "the_host_cells_atoms_by_number_of_bonds_in_r2scan": {"Nb": {"4": 1, "5": 5, "6": 20, "7": 4}, "O": {"2": 50, "3": 23, "4": 2}}, "structure_before_relaxing_made_from_the_r2scan_host": {"lattice_angstrom": [[11.391, -0.51, 0.042], [-0.488, 11.584, 0.526], [0.043, 0.534, 10.915]], "positions_angstrom": {"Nb1": [5.26, 10.96, 2.83], "Nb2": [8.76, 9.0, 11.28], "Nb3": [1.95, 8.01, 8.81], "Nb4": [6.69, 5.4, 1.23], "Nb5": [4.83, 7.76, 6.17], "Nb6": [0.37, 0.76, 4.22], "Nb7": [-0.12, 10.13, 8.88], "Nb8": [10.24, 8.6, 3.94], "Nb9": [6.65, 6.08, 8.39], "Nb10": [3.52, 9.68, 0.13], "Nb11": [10.43, 5.07, 1.25], "Nb12": [1.67, 3.04, 1.54], "Nb13": [6.79, 10.19, 5.58], "Nb14": [8.67, 8.37, 7.57], "Nb15": [6.38, 10.34, 8.86], "Nb16": [2.92, 10.44, 4.98], "Nb17": [6.58, 2.56, 7.84], "Nb18": [9.64, 4.57, 8.52], "Nb19": [7.45, 6.84, 4.54], "Nb20": [3.63, 2.32, 9.85], "Nb21": [2.87, 5.06, 4.37], "Nb22": [8.82, 2.01, 4.93], "Nb23": [0.56, 8.46, 0.79], "Nb24": [5.5, 2.83, 3.35], "Nb25": [8.36, 11.47, 2.32], "Nb26": [11.1, 1.34, 9.71], "Nb27": [10.67, 5.27, 5.07], "Nb28": [3.59, 5.12, 7.64], "Nb29": [3.33, 1.75, 6.16], "Nb30": [3.07, 6.44, 1.17], "O31": [2.12, 3.67, 3.23], "O32": [10.57, 5.36, 3.07], "O33": [6.5, 6.59, 6.31], "O34": [5.41, 2.52, 9.53], "O35": [3.23, 4.17, 9.18], "O36": [8.13, 2.49, 6.68], "O37": [4.93, 9.71, 1.4], "O38": [3.04, 1.72, 8.12], "O39": [1.25, 2.47, 10.36], "O40": [4.11, 1.92, 4.41], "O41": [6.8, 0.62, 8.24], "O42": [-0.38, 12.03, 8.93], "O43": [7.72, 4.2, 8.6], "O44": [3.11, 11.46, 6.59], "O45": [9.39, 8.85, 9.34], "O46": [6.4, 5.88, 10.19], "O47": [10.06, 7.05, 0.84], "O48": [3.05, 3.86, 6.32], "O49": [1.02, 10.76, 4.89], "O50": [2.6, 4.69, 0.88], "O51": [3.16, 7.76, 10.23], "O52": [10.87, 7.31, 5.12], "O53": [7.07, 10.4, 3.59], "O54": [5.46, 1.19, 2.3], "O55": [9.95, 3.49, 4.77], "O56": [3.2, 8.7, 5.53], "O57": [7.1, 2.83, 4.18], "O58": [0.13, 9.07, 2.55], "O59": [0.27, 8.11, 9.55], "O60": [9.91, 10.48, 4.14], "O61": [1.52, 9.55, 7.83], "O62": [5.31, 2.24, 6.65], "O63": [1.63, 9.46, -0.65], "O64": [8.53, 4.79, 1.21], "O65": [10.33, 0.9, 5.34], "O66": [8.23, 8.64, 5.63], "O67": [2.51, 8.48, 1.42], "O68": [8.92, 9.64, 1.8], "O69": [7.43, 10.2, 10.33], "O70": [8.78, 7.67, 3.35], "O71": [0.76, 1.55, 2.6], "O72": [7.28, 0.09, 0.97], "O73": [0.87, 6.56, 0.96], "O74": [1.09, 5.4, 5.1], "O75": [6.99, 8.11, 8.61], "O76": [4.61, 4.4, 3.96], "O77": [5.0, 10.75, 4.81], "O78": [10.25, 2.72, 8.81], "O79": [8.63, 6.44, 7.97], "O80": [8.7, 5.75, 5.27], "O81": [7.81, 10.2, 7.48], "O82": [2.1, 6.42, 7.87], "O83": [5.89, 3.76, 1.67], "O84": [7.66, 0.34, 5.22], "O85": [1.57, 1.62, 5.44], "O86": [11.38, 3.4, 1.16], "O87": [4.6, 9.93, 9.5], "O88": [5.85, 8.23, 4.63], "O89": [6.75, 5.88, 3.15], "O90": [10.29, 5.29, 10.01], "O91": [3.28, 10.69, 3.16], "O92": [3.26, 12.01, 11.03], "O93": [10.66, 4.99, 7.04], "O94": [3.22, 2.21, 0.83], "O95": [5.49, 4.56, 7.73], "O96": [4.72, 6.9, 8.0], "O97": [9.01, 1.27, 3.03], "O98": [7.49, 7.8, 11.74], "O99": [4.89, 6.36, 1.27], "O100": [3.78, 6.2, 5.74], "O101": [10.0, 0.47, 0.26], "O102": [10.79, 9.83, 10.94], "O103": [10.41, 9.2, 7.25], "O104": [5.49, 9.49, 6.96], "F105": [2.77, 6.39, 3.11]}}, "gap_in_hse06_ev": 4.24, "gap_in_r2scan_ev": 3.14, "levels": [{"charges": "+1/0", "above_valence_edge_in_hse06_ev": 3.87, "below_conduction_edge_in_hse06_ev": 0.37, "above_valence_edge_in_r2scan_ev": 3.06, "notes_on_hse06": ["Here a carrier lies mainly on the film's atoms beyond the defect's first neighbours at charge 0, in a trap that the film has anyway or that the defect made."]}, {"charges": "0/−1", "above_valence_edge_in_hse06_ev": 3.95, "below_conduction_edge_in_hse06_ev": 0.29, "above_valence_edge_in_r2scan_ev": 3.23, "notes_on_hse06": ["Here a carrier lies mainly on the film's atoms beyond the defect's first neighbours at charge 0 and −1, in a trap that the film has anyway or that the defect made."]}], "gained_by_the_glass_itself_in_r2scan_ev": 0.05, "states_in_hse06": [{"charge": "+1", "unpaired_electrons": 0, "lowest_of_the_charges_tried_at_fermi_levels": "below 3.87 eV", "formation_energy_in_hse06_ev": -4.34, "formation_energy_in_r2scan_ev": -3.57, "correction_included_in_hse06_ev": 0.03, "bonds_of_the_added_F": "Nb at 1.99, Nb at 2.27 Å", "unpaired_electrons_tried_in_either_method": [0], "starts": {"HSE06": 1, "r²SCAN": 6}, "largest_force_ev_per_angstrom": 0.018, "relaxed_positions_of_atoms_that_moved_over_0.15_angstrom": {"Nb8": [10.47, 8.59, 4.06], "Nb21": [3.06, 4.54, 4.54], "Nb24": [5.53, 3.01, 3.31], "Nb25": [8.18, 11.57, 2.25], "Nb27": [10.85, 5.21, 5.1], "Nb29": [3.25, 1.76, 6.31], "O40": [3.92, 2.68, 4.58], "O44": [3.21, 11.6, 6.38], "O48": [2.92, 3.87, 6.47], "O52": [11.05, 7.21, 5.16], "O54": [5.26, 1.27, 2.63], "O68": [8.79, 9.78, 1.72], "O70": [8.97, 7.8, 3.45], "O72": [7.05, 0.32, 1.05], "O74": [1.21, 5.29, 4.97], "O76": [4.63, 4.73, 3.58], "O83": [6.07, 3.76, 1.65], "O89": [6.93, 5.97, 3.09], "O100": [3.85, 6.03, 5.72], "O101": [9.83, 0.56, 0.18]}}, {"charge": "0", "unpaired_electrons": 1, "carriers": "some trapped elsewhere in the film", "lowest_of_the_charges_tried_at_fermi_levels": "above 3.87 eV and below 3.95 eV", "formation_energy_in_hse06_ev": -0.47, "formation_energy_in_r2scan_ev": -0.51, "bonds_of_the_added_F": "Nb at 1.99, Nb at 2.29 Å", "atoms_with_most_spin": [{"atom": "Nb17", "spin": 0.63, "from_the_added_atom_angstrom": 7.2, "bonds": "O at 1.79, O at 2.04, O at 2.04, O at 2.08, O at 2.17, O at 2.35 Å"}], "other_minima": [{"uncorrected_energy_over_this_in_hse06_ev": 0.06, "unpaired_electrons": 1}], "unpaired_electrons_tried_in_either_method": [1], "starts": {"HSE06": 3, "r²SCAN": 10}, "largest_force_ev_per_angstrom": 0.023, "relaxed_positions_of_atoms_that_moved_over_0.15_angstrom": {"Nb8": [10.4, 8.55, 4.03], "Nb21": [3.05, 4.54, 4.54], "Nb24": [5.54, 3.02, 3.31], "Nb25": [8.17, 11.57, 2.23], "Nb27": [10.83, 5.17, 5.07], "Nb29": [3.27, 1.77, 6.35], "O38": [2.89, 1.7, 8.17], "O40": [3.94, 2.71, 4.61], "O44": [3.21, 11.61, 6.4], "O48": [2.9, 3.88, 6.48], "O51": [3.1, 7.61, 10.22], "O52": [11.0, 7.21, 5.14], "O54": [5.26, 1.29, 2.65], "O60": [10.01, 10.37, 4.3], "O62": [5.2, 2.17, 6.77], "O68": [8.83, 9.78, 1.73], "O70": [8.91, 7.76, 3.4], "O72": [7.02, 0.33, 1.05], "O74": [1.21, 5.31, 4.97], "O76": [4.59, 4.73, 3.54], "O83": [6.07, 3.76, 1.65], "O89": [6.88, 5.95, 3.09], "O100": [3.85, 6.03, 5.71], "O101": [9.79, 0.56, 0.13]}}, {"charge": "−1", "unpaired_electrons": 0, "carriers": "some trapped elsewhere in the film", "lowest_of_the_charges_tried_at_fermi_levels": "above 3.95 eV", "formation_energy_in_hse06_ev": 3.48, "formation_energy_in_r2scan_ev": 2.72, "correction_included_in_hse06_ev": 0.06, "bonds_of_the_added_F": "Nb at 2.04, Nb at 2.23 Å", "trapped_pairs": [{"what": "a pair of electrons", "mainly_on": [{"atom": "Nb3", "share": 0.21, "from_the_added_atom_angstrom": 5.1, "bonds": "O at 1.88, O at 1.92, O at 1.92, O at 1.96, O at 2.23 Å"}, {"atom": "Nb23", "share": 0.18, "from_the_added_atom_angstrom": 3.9, "bonds": "O at 1.90, O at 2.01, O at 2.02, O at 2.08, O at 2.10, O at 2.13, O at 2.13 Å"}, {"atom": "Nb30", "share": 0.16, "from_the_added_atom_angstrom": 2.0, "bonds": "O at 1.87, O at 2.00, O at 2.01, O at 2.02, F at 2.04, O at 2.07 Å"}]}], "other_minima": [{"uncorrected_energy_over_this_in_hse06_ev": 0.01, "unpaired_electrons": 2, "carriers": "some away from the defect"}, {"uncorrected_energy_over_this_in_hse06_ev": 0.48, "unpaired_electrons": 0, "carriers": "some spread over the cell"}], "unpaired_electrons_tried_in_either_method": [0, 2], "starts": {"HSE06": 3, "r²SCAN": 14}, "largest_force_ev_per_angstrom": 0.016, "relaxed_positions_of_atoms_that_moved_over_0.15_angstrom": {"Nb3": [2.05, 8.12, 9.13], "Nb4": [6.52, 5.61, 1.22], "Nb8": [10.61, 8.66, 4.01], "Nb11": [10.25, 5.04, 1.3], "Nb12": [1.62, 3.18, 1.35], "Nb19": [7.64, 6.91, 4.54], "Nb21": [3.09, 4.57, 4.51], "Nb23": [0.58, 8.3, 0.68], "Nb24": [5.56, 3.03, 3.32], "Nb27": [10.86, 5.26, 5.05], "Nb29": [3.24, 1.77, 6.28], "Nb30": [2.86, 6.51, 1.04], "O31": [2.16, 3.79, 2.99], "O32": [10.45, 5.23, 3.14], "O40": [3.87, 2.67, 4.5], "O44": [3.18, 11.59, 6.32], "O48": [2.93, 3.87, 6.44], "O49": [0.94, 10.63, 4.86], "O50": [2.44, 4.76, 0.53], "O51": [3.6, 8.0, 10.32], "O52": [11.13, 7.21, 5.11], "O54": [5.32, 1.27, 2.64], "O60": [9.98, 10.51, 4.0], "O68": [8.75, 9.72, 1.69], "O70": [9.04, 7.85, 3.51], "O72": [7.13, 0.27, 1.07], "O73": [0.8, 6.52, 1.3], "O74": [1.21, 5.27, 4.91], "O76": [4.78, 4.78, 3.8], "O80": [8.85, 5.85, 5.29], "O82": [2.26, 6.46, 8.27], "O87": [4.6, 10.14, 9.49], "O89": [7.0, 6.01, 3.08], "O94": [3.28, 2.32, 0.74], "F105": [2.83, 6.24, 3.06]}}], "notes_on_the_results": {"warnings": ["A later check found that this learned potential's quench tends to leave Nb₂O₅ too open. We haven't tested how that affects the defects."]}}